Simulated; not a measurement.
{"formula": "FeCoIrZn", "space_group": "F-43m", "property": "relaxed structure and formation energy", "method": {"name": "r²SCAN", "program": "dft", "known_error": "On magnetic metals in our tests, it missed measured formation enthalpies by 0.08 eV per atom and volumes by 2% on average. Its competing phases and elements may have used any of our builds. Put on one zero, their energies agreed within 0.13 meV per atom in nine of ten, but about one magnetic run in fifty ended in another state."}, "notes": ["A learned potential took the relaxation's first steps, and DFT finished it. No distortion of lower symmetry was looked for, except any that an order of spins or orbitals brings, so the crystal may be unstable against one.", "The values with spin–orbit coupling rest on a further run, with no atom moved and the spins started along c. All the others leave it out.", "The hull is built from a list of measured and predicted phases of these elements, in the same method. Most of those were relaxed by a learned potential and then loosely by DFT, which in a few left the potential's cell as it was.", "In our tests the cohesive energies of 22 transition metals missed by 0.4 eV per atom on average, and a compound carries its elements' errors in proportion.", "The states at the Fermi level are averaged over about 0.1 eV.", "Our list of phases has no other structure of this formula, so none was compared.", "r²SCAN puts the magnetic metals Cr, Fe and Co too low in energy beside many of their compounds, so one that has been made can seem unstable, most of all where that element is among its competing phases. In our tests, the formation energies of CoSb, Co₂P, Zr₂Co, HfCo₂, FeGe, FeSi and Cr₃Si lay about 0.1 to 0.2 eV per atom above measured ones, but those of Pt's alloys with Cr or Fe (CrPt₃, FePt, FePt₃ and Fe₃Pt) lay about as far below.", "r²SCAN can give a metal moments that are too large, or that the real one lacks, and can choose the wrong order."], "values": {"formation_energy_eV_per_atom": -0.176, "energy_above_hull_meV_per_atom": 54, "cohesive_energy_eV_per_atom": 4.67, "band_gap_eV": 0.0, "states_at_fermi_level_per_eV_per_atom": 0.59, "unenhanced_sommerfeld_coefficient_mJ_per_K2_per_mol_of_atoms": 1.4, "density_g_per_cm3": 12.26, "volume_Å3_per_atom": 12.61, "magnetic_order": "ferromagnetic", "kind_of_order_is_decided_in_this_method": true, "net_moment_μB_per_formula_unit": 4.9, "formation_energy_with_spin_orbit_eV_per_atom": -0.169, "band_gap_with_spin_orbit_eV": 0.0, "states_at_fermi_level_with_spin_orbit_per_eV_per_atom": 0.57, "dimensions_of_bonding": 3, "is_polar": false, "nearest_neighbours_Å": {"Co–Zn": 2.54, "Fe–Co": 2.54, "Fe–Ir": 2.54}, "neighbours": {"Fe": "4 Co at 2.54 Å, 4 Ir at 2.54 Å and 6 Zn at 2.93 Å", "Co": "4 Fe at 2.54 Å, 4 Zn at 2.54 Å and 6 Ir at 2.93 Å", "Ir": "4 Fe at 2.54 Å, 4 Zn at 2.54 Å and 6 Co at 2.93 Å", "Zn": "4 Co at 2.54 Å, 4 Ir at 2.54 Å and 6 Fe at 2.93 Å"}, "lowest_mixture_of_other_formulas": [{"formula": "FeCo", "space_group": "Pm-3m", "share_of_atoms": 0.5, "formation_energy_eV_per_atom": -0.219, "structure_is_from": "the Materials Project"}, {"formula": "IrZn", "space_group": "C2/m", "share_of_atoms": 0.5, "formation_energy_eV_per_atom": -0.24, "structure_is_from": "OQMD"}], "energy_above_that_mixture_meV_per_atom": 54}, "structure": {"cell": {"a": 5.865}, "sites": [["Fe", "4a", 0, 0, 0], ["Co", "4c", 0.25, 0.25, 0.25], ["Ir", "4d", 0.75, 0.75, 0.75], ["Zn", "4b", 0.5, 0.5, 0.5]], "relaxed_in": "r²SCAN", "before_relaxation": {"source": "a calculated one from the Open Quantum Materials Database", "space_group": "F-43m", "cell": {"a": 5.885}, "sites": [["Fe", "4a", 0, 0, 0], ["Co", "4c", 0.25, 0.25, 0.25], ["Ir", "4d", 0.75, 0.75, 0.75], ["Zn", "4b", 0.5, 0.5, 0.5]]}}, "notes_on_the_results": {"notes": ["The formation energy is relative to ferromagnetic bcc Fe, ferromagnetic fcc Co (lower in r²SCAN than its usual form), fcc Ir and hcp Zn."]}, "run_times": {"relaxation_and_ground_state": ["The learned potential PET-OMat, first guess at the structure, which DFT may not use (4 atoms): 7 s on 4 vCPUs (AMD EPYC).", "r²SCAN single point, 9 runs: from 6 s (4 atoms, 6×6×6 k-mesh, spin-polarised) to 30 s (8 atoms, 864 k-points, spin-polarised) on 4 vCPUs, summing to 2.4 min.", "r²SCAN single point, 4 runs (16 atoms, spin-polarised): from 15 s (256 k-points, light settings) to 45 s (432 k-points) on 16 vCPUs, summing to 1.7 min.", "r²SCAN relaxation (4 atoms, 9×9×9 k-mesh, spin-polarised, 5 steps): 11 s on 4 vCPUs (AMD EPYC).", "r²SCAN relaxation, 5 runs (spin-polarised): from 11 s (8 atoms, 392 k-points, 6 steps) to 53 s (16 atoms, 432 k-points, 4 steps) on 16 vCPUs (AMD EPYC), summing to 2.3 min.", "r²SCAN single point with band energies (4 atoms, 16×16×16 k-mesh, bands at 145 k-points, spin-polarised): 29 s on 4 vCPUs (Intel Xeon).", "r²SCAN single point with density of states (4 atoms, 14×14×14 k-mesh, spin-polarised): 19 s on 4 vCPUs (Intel Xeon).", "r²SCAN+SOC single point with density of states (4 atoms, 14×14×14 k-mesh): 38 s on 16 vCPUs (AMD EPYC).", "Together these used 88 vCPU-minutes."]}}